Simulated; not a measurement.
{"formula": "C22H24CdCl2N8O2S2", "space_group": "P-1", "property": "refractive index and optical absorption", "method": {"name": "r²SCAN+rVV10 by independent particles, moved to HSE06's gap, without excitons, local fields, phonons or spin–orbit coupling", "program": "dft", "known_error": "In our tests on three crystals of molecules or rare-gas atoms the refractive index was 6 to 9% too high, partly because their relaxed cells are denser than the measured ones."}, "notes": ["Local fields, which are strong in a molecule or a molecular ion, would lower the index most along its bonds, and can halve the birefringence, though they hardly changed a carbonate's.", "The onsets rest on HSE06's gap, which is too narrow in such crystals, and leave out excitons, which lower a real edge and so take back much of that error, or reverse it. In our two tests, that gap lay 0.3 and 0.4 eV above the measured edge of absorption.", "Coordinates of k are in the reciprocal axes of the conventional cell.", "The remaining notes are on the crystal's structure and ground state.", "In a crystal of molecules, the gap in r²SCAN+rVV10 was typically 35 to 45% narrower than by G₀W₀ in our tests."], "values": {"refractive_index_at_long_wavelengths": 1.83, "electronic_permittivity": 3.36, "refractive_index_at_589_nm": 1.89, "refractive_index_at_589_nm_by_polarisation": {"at 3° from a": 1.61, "at 36° from b": 1.95, "at 42° from c": 2.09}, "birefringence_at_long_wavelengths": 0.408, "birefringence_at_589_nm": 0.479, "abbe_number": 20, "onset_of_direct_absorption_at_1_per_μm_eV": 4.2, "onset_above_band_gap_eV": 0.02, "onset_of_direct_absorption_at_10_per_μm_eV": 4.23, "direct_absorption_at_589_nm_per_μm": 0, "efficiency_of_an_ideal_solar_cell_0.5_μm_thick_by_direct_absorption_percent": 0.0}, "structure": {"cell": {"a": 6.568, "b": 8.449, "c": 11.96, "alpha": 95.01, "beta": 103.93, "gamma": 104.35}, "sites": [["Cd", "1a", 0, 0, 0], ["C", "2i", 0.0199, 0.5717, 0.3101], ["C", "2i", 0.0404, 0.6007, 0.668], ["C", "2i", 0.0809, 0.8229, 0.2276], ["C", "2i", 0.2085, 1.0056, 0.3867], ["C", "2i", 0.2819, 0.9896, 0.5988], ["C", "2i", 0.2854, 0.0834, 0.508], ["C", "2i", 0.3554, 0.0668, 0.7141], ["C", "2i", 0.3646, 0.2559, 0.5348], ["C", "2i", 0.3777, 0.3505, 0.1046], ["C", "2i", 0.433, 0.2384, 0.7402], ["C", "2i", 0.437, 0.3322, 0.6501], ["O", "2i", 0.3145, 0.2149, 0.0113], ["N", "2i", 0.099, 0.697, 0.3938], ["N", "2i", 0.1171, 0.9698, 0.1953], ["N", "2i", 0.1341, 0.8386, 0.3459], ["N", "2i", 0.1974, 0.084, 0.2953], ["H", "2i", -0.0069, 0.3984, 0.4256], ["H", "2i", 0.0483, 0.3245, 0.2947], ["H", "2i", 0.2137, 0.6595, 0.7097], ["H", "2i", 0.2223, 0.8565, 0.5782], ["H", "2i", 0.2487, 0.4125, 0.0914], ["H", "2i", 0.3515, -0.0068, 0.784], ["H", "2i", 0.3697, 0.3283, 0.4646], ["H", "2i", 0.4445, 0.1771, 1.0122], ["H", "2i", 0.3951, 0.306, 0.1887], ["H", "2i", 0.5309, 0.4368, 0.1029], ["H", "2i", 0.4915, 0.2973, 0.8305], ["H", "2i", 0.5013, 0.5341, 0.33], ["S", "2i", 0.0142, 0.3823, 0.8331], ["Cl", "2i", 0.2074, 0.7905, 0.9556]], "relaxed_in": "r²SCAN+rVV10", "starting_structure": "a measured one from the Crystallography Open Database"}, "ground_state": {"method": "r²SCAN+rVV10", "program": "dft", "energy_above_hull_meV_per_atom": 272, "magnetic_order": "none"}, "notes_on_the_results": {"notes": ["Every transition is moved up by 0.75 eV, which makes the least direct gap 4.20 eV, as in HSE06. That is also its band gap, to within 0.02 eV.", "The transition across r²SCAN+rVV10's least direct gap, at a point near k = (0.01, −0.52, 0.18), is weak: its Kane energy 2|p|²/m is 0.22 eV, as a mean over polarisations. The first transition at that point whose mean Kane energy is 1 eV or more lies 0.06 eV higher. But absorption is strong just above that gap, so the transition across the least direct gap doesn't describe the edge.", "Some polarisation reaches 1 per μm at 4.20 eV, and at 4.93 eV all of them do, a spread of 0.73 eV. The first polarisation lies at 38° from c and the last at 5° from a, 89° apart. In between, the strongest absorption falls back to 0.00 per μm, at 4.66 eV.", "Up to 11 eV, the mean ε₂, smoothed by 0.1 eV, has peaks of 5.5 at 4.4 eV, 4.3 at 5.9 eV and 2.3 at 7.9 eV.", "The remaining notes are on the crystal's structure and ground state.", "Its volume ends 6% smaller than in the measured structure from which it began. The calculation leaves out thermal and zero-point expansion."]}, "run_times": {"this_property": ["HSE06 single point with band energies (61 atoms, 12 k-points, bands at 7 k-points): 40 s on 32 vCPUs (Intel Xeon).", "r²SCAN+rVV10 single point with independent-particle optics (61 atoms, 30 k-points, 254 bands, k·p interpolation between the k-points): 45 s on 16 vCPUs (AMD EPYC).", "r²SCAN+rVV10 single point with independent-particle optics (61 atoms, 30 k-points, 1 k-point for the optics, 86 empty bands): 33 s on 16 vCPUs (AMD EPYC).", "Together these used 42 vCPU-minutes."]}}